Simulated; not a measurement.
{"formula": "NaAgRuF6", "space_group": "P-31c", "property": "magnetic ordering temperature, exchange couplings and magnons", "method": {"name": "r²SCAN fit to collinear orders' energies, with a classical Monte Carlo", "program": "The DFT code and UppASD 6.0.2", "known_error": "On insulators in our tests, it came within a quarter of the measured ordering temperature for 8 of 17, and was mostly too high."}, "notes": ["These values belong to the calculated collinear order, which may well not be the real one, and another order would have others.", "The couplings are from the energies of collinear orders, with the relaxed crystal held. 10 runs were made, in cells of up to 36 atoms. The k-meshes have 45 to 75 points. The order's distortion, which is averaged out of the structure, is left out of these runs too. It lowers the calculated order, so the model can understate that order's stability and its ordering temperature.", "The Curie–Weiss temperature is much rougher than an ordering temperature, and can have the wrong sign where couplings compete.", "With the same couplings, quantum spins S would have mean-field and Curie–Weiss temperatures (S + 1)/S times as large as these classical ones.", "The remaining notes are on the crystal's structure and ground state.", "r²SCAN can choose the wrong magnetic order, or give one to a crystal that really has none."], "caution": "Some of these results are doubtful; see the notes after them.", "values": {"curie_temperature_K": null}, "structure": {"cell": {"a": 5.648, "c": 9.503}, "sites": [["Na", "2c", "1/3", "2/3", 0.25], ["Ag", "2b", 0, 0, 0], ["Ru", "2d", "2/3", "1/3", 0.25], ["F", "12i", 0.0473, 0.3865, 0.6358]], "relaxed_in": "r²SCAN", "starting_structure": "a calculated one from the Alexandria database"}, "ground_state": {"method": "r²SCAN", "program": "dft", "energy_above_hull_meV_per_atom": 16, "magnetic_order": "ferromagnetic", "kind_of_order_is_decided_in_this_method": false}, "notes_on_the_results": {"notes": ["Those differ slightly, which adds to the error of any difference between the runs, and can by itself fail a check.", "The fit is too poor for any of the figures below to be given as a value. Such a misfit comes from couplings of more than two spins, from orbitals that are filled differently in different orders, or from longer couplings than could be fitted.", "They are fitted to E = −Σ J e·e over pairs of unit vectors, so a positive J favours parallel spins. There are 3 couplings, out to 8.1 Å, which take in those of longer bonds. Of the couplings, 1 is too small to tell from none, and taken as none. The fit misses the energies by 3.1 meV per spin, where those energies span 17 meV per spin. The spins are Ru 2.0 μB, by the orders' net moments.", "The chief couplings in meV, each with the first atom's number of such neighbours: Ru–Ru −2.28 (6 at 5.65 Å), +1.91 (6 at 5.76 Å).", "All of one atom's couplings add up to: Ru −2.23 meV.", "Cooled in UppASD, the model ends in a spiral or canted state, 5.3 meV per spin below this order. In that state the Ru–Ru pairs at 5.65 Å that are parallel in this order have a mean cosine of −0.39, and the Ru–Ru pairs at 5.76 Å that are parallel in this order have a mean cosine of +0.28. The gain is under twice what the fit misses its own energies by, so it doesn't show which state is really lower.", "In a classical Monte Carlo (UppASD) the cooled state orders at 10 K, against 33 K in mean field. That state isn't the collinear order that was calculated. Many other orders have almost the same energy, and the order in which the simulated sample began may only be frozen in, so the Monte Carlo's figure is an upper bound. The Curie–Weiss temperature is −8.6 K for these classical spins.", "The remaining notes are on the crystal's structure and ground state.", "The magnetic order is undecided, since the lowest states are too close to rank with confidence.", "The gap depends on the order: in r²SCAN and on the same k-points, another state, with opposed spins and no net moment, has a gap that is 0.11 eV wider.", "A distortion to a lower symmetry strains the crystal by up to 0.9% and shifts atoms by up to 0.05 Å, which is averaged out in the structure that is given.", "Without a U, the gap in r²SCAN of a compound with moments on an open d shell can be several times too narrow.", "The ground state leaves out spin–orbit coupling, which is strong on Ru, and can change or remove the moments, and with them the order and any gap."]}, "run_times": {"this_property": ["r²SCAN single point, 2 runs (18 atoms, 75 k-points, spin-polarised): 79 s to 1.8 min each on 4 vCPUs (Intel Xeon).", "r²SCAN single point, 2 runs (36 atoms, 48 k-points, spin-polarised): 36 to 47 s each on 16 vCPUs (Intel Xeon).", "r²SCAN single point, 6 runs (36 atoms, 45 k-points, spin-polarised): 36 s to 2.0 min each on 16 vCPUs (Intel Xeon), summing to 6.1 min.", "UppASD, classical Heisenberg Monte Carlo temperature scan with the model's ground state (2 spins and 12 couplings per cell, supercells of some thousands of spins): 33 s on 16 vCPUs (Intel Xeon).", "Together these used 2.4 vCPU-hours."]}}